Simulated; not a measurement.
{"material": "amorphous SiO₂/largely crystalline HfO₂ with an oxide layer of 75% Ba and 25% Lu", "family": "dipole layers between amorphous silica and largely crystalline hafnia", "design": {"dopant": "Ba", "codopant": "Lu", "share": 25}, "added_cations_1e14_per_cm2": {"Ba": 5.44, "Lu": 1.81}, "method": "Learned potentials made this structure. NEP89 quenched the two films, and PET-MAD relaxed them, and then, with every mass set to 25 u, melted the middle of the stack at 5000 K, held it at 3200 K for 4.5 ps, cooled it to 1400 K in 9 ps and then to 100 K, and relaxed it. r²SCAN at 500 eV (PAW, Γ point, dipole correction) then relaxed it for up to 12 steps, towards 0.12 eV/Å. Atoms tagged 0 stayed where the potentials put them, and those tagged 2 moved as one body. The undoped stacks' and crystalline oxides' values were calculated beforehand in the DFT code, with the same PAW files. A threshold shift is the vacuum step of a blank, which is the same stack with a layer of HfO₂, less this stack's.", "check_against_measurements": "This method missed its check: for six elements, differences between mean shifts were 0.32 V off, where 0.25 was allowed and predicting no change gives 0.44. That supports a large change's direction, and not its size. The other quantities are unchecked. No measured shift was compared for Ba. No measured shift was compared for Lu.", "limits": "There is no silicon channel, gate metal or fixed charge, and the layer was put at the interface by hand. The potentials have no explicit long-range electrostatics. PET-MAD's energies favour large dipoles more than r²SCAN's do, so it probably exaggerates differences between layers. The slab's free faces can set its gap. The melt's height is fixed by an assumed volume for each oxide, which the added thickness mostly repeats.", "note": "This is one small glass. Its step scatters from glass to glass by 0.6 to 1.2 V, depending on the layer, so only the mean of many is a prediction. A state's shares are as the DFT code divides it among the atoms, and another division would give other shares.", "zero_of_the_shifts": "The blank only adds HfO₂ to HfO₂, which should shift nothing, yet its vacuum step lies 0.26 ± 0.05 V from that of the stack with no layer, for an unknown cause. So the zero of these shifts is unsure by about that much, and those from the blank were mostly more negative than the measured ones.", "threshold_shift_of_all_cells_V": {"mean": -1.091, "standard_error": 0.083, "cells": 128, "mean_from_the_stack_with_no_layer": -0.827}, "r2SCAN": {"vacuum_step_hafnia_less_silica_eV": 0.692, "slab_gap_eV": 3.014, "highest_filled_state_shares": {"Si": 0.0, "O": 0.94, "Hf": 0.04, "Ba": 0.01, "Lu": 0.01}, "lowest_empty_state_shares": {"Si": 0.12, "O": 0.6, "Hf": 0.02, "Ba": 0.26, "Lu": 0.0}, "threshold_shift_V": -2.308, "largest_force_left_eV_per_angstrom": 0.104, "dopants": {"Ba": {"effective_coordination_number": 5.33, "oxygen_bond_angstrom": 2.664, "share_of_its_oxygens_on_Si": 0.28, "share_of_its_oxygens_on_Hf": 0.72}, "Lu": {"effective_coordination_number": 5.7, "oxygen_bond_angstrom": 2.234, "share_of_its_oxygens_on_Si": 0.45, "share_of_its_oxygens_on_Hf": 0.55}}, "Si_O_Si_bridges": 45, "oxygens_on_one_Si": 6, "O_O_bonds": 0}, "structure_from_the_learned_potentials": {"cell_angstrom": [10.5, 10.5, 29.0], "elements": "Si O Si O O O O O O Si O O O O Si Si O Si O Si O O O O Si O Si Si O O Si O O Si Si Si O O O Si O Si O O O Si Si Si Si O O O O O O O O O O O Si Si O O Si O O Si O O O O Hf O O O O O O O O O O O Hf Hf Hf O Hf O O O O O Hf Hf O O Hf O Hf O O O Hf O O O O Hf Hf O O Hf O O O O Hf Hf O O Hf Hf O O Hf O O Hf O O O Hf Hf O O O Hf O Hf O Hf O Ba Ba Ba O Lu O Lu O Ba O O O O Ba O Ba O", "tags": "11101010110010101110000110000110000010011010110111100110111000100001110011112122211211121222111221212222121122212221211121121112211112211221222211111111111111111", "positions_angstrom": [[5.725, 8.488, 13.159], [1.94, 2.148, 10.265], [3.622, 8.748, 10.997], [9.895, 1.526, 5.941], [5.557, 3.601, 12.423], [2.95, 8.216, 5.219], [6.623, 9.548, 12.17], [3.954, 6.67, 8.644], [10.235, 1.005, 9.971], [10.092, 1.056, 11.593], [7.539, 0.433, 5.172], [5.524, 9.154, 5.144], [2.251, 7.782, 10.982], [8.316, 4.594, 7.584], [7.935, 9.346, 11.244], [4.426, 3.384, 8.467], [9.08, 2.908, 16.881], [7.038, 5.305, 8.418], [3.082, 4.532, 12.061], [0.412, 2.685, 6.484], [1.203, 8.597, 7.13], [1.874, 0.763, 8.108], [1.94, 2.366, 6.067], [6.386, 6.86, 8.174], [8.721, 6.183, 11.096], [10.326, 4.081, 5.919], [7.068, 9.426, 5.614], [8.041, 10.284, 8.214], [0.317, 2.795, 8.113], [6.317, 7.036, 13.0], [2.463, 1.131, 11.42], [9.375, 7.399, 7.164], [2.1, 6.208, 6.713], [9.219, 7.242, 5.547], [4.06, 9.236, 5.873], [2.875, 1.327, 6.918], [9.566, 2.489, 12.116], [3.12, 4.274, 8.138], [8.546, 5.795, 5.222], [9.158, 3.736, 13.15], [9.115, 10.279, 11.972], [1.636, 7.568, 5.94], [8.333, 7.775, 11.261], [5.764, 4.244, 8.113], [7.85, 5.558, 9.864], [4.159, 3.47, 11.632], [8.265, 1.59, 6.049], [5.028, 7.809, 8.458], [0.981, 7.063, 10.235], [4.503, 3.109, 10.057], [7.679, 9.959, 9.758], [0.289, 7.352, 5.014], [3.415, 0.221, 5.874], [10.383, 6.34, 11.19], [4.859, 8.519, 9.948], [9.588, 9.929, 7.878], [8.526, 5.123, 12.332], [3.59, 1.929, 12.237], [7.845, 3.304, 13.93], [7.849, 1.303, 7.628], [10.303, 8.498, 7.928], [2.657, 5.803, 8.188], [1.455, 5.936, 9.227], [7.112, 9.356, 7.246], [8.732, 4.411, 6.04], [4.313, 8.902, 7.424], [8.168, 8.371, 5.012], [0.938, 1.675, 9.08], [3.042, 10.251, 10.812], [0.104, 8.198, 9.48], [4.19, 2.051, 7.564], [7.878, 3.098, 5.548], [4.855, 1.855, 17.077], [0.096, 8.053, 19.689], [5.78, 10.495, 17.585], [7.203, 8.616, 19.356], [0.69, 4.252, 23.986], [4.465, 8.369, 19.713], [4.191, 4.252, 23.987], [0.691, 9.501, 23.987], [9.443, 1.843, 21.977], [4.295, 3.842, 17.672], [1.091, 4.295, 16.958], [7.691, 9.5, 23.986], [5.963, 6.951, 19.654], [5.85, 5.038, 16.751], [7.821, 3.078, 18.355], [4.192, 9.501, 23.987], [2.464, 7.831, 19.817], [5.942, 9.818, 22.167], [5.94, 1.845, 21.978], [9.442, 9.818, 22.166], [2.184, 9.532, 18.935], [5.655, 6.883, 17.623], [0.483, 8.024, 17.272], [2.441, 8.35, 23.558], [4.188, 7.061, 23.924], [6.557, 4.643, 18.763], [9.442, 3.101, 23.56], [0.88, 5.578, 20.269], [4.192, 5.686, 22.457], [7.694, 4.251, 23.988], [7.694, 7.059, 23.927], [4.193, 1.811, 23.934], [9.509, 6.233, 19.762], [2.441, 4.57, 22.168], [9.679, 9.685, 17.742], [2.84, 3.163, 19.704], [9.442, 4.565, 22.164], [5.942, 3.1, 23.56], [9.442, 8.35, 23.558], [4.375, 5.644, 20.256], [0.692, 7.059, 23.931], [4.193, 0.439, 22.461], [2.436, 7.096, 21.973], [2.128, 7.08, 18.016], [0.692, 1.81, 23.933], [4.848, 5.158, 15.064], [1.059, 3.95, 18.872], [2.323, 1.023, 19.59], [2.443, 1.848, 21.979], [9.408, 6.651, 17.82], [9.486, 9.769, 19.732], [2.442, 3.102, 23.562], [6.019, 2.101, 19.124], [0.694, 2.046, 18.757], [4.746, 3.729, 19.608], [5.943, 4.568, 22.169], [5.942, 7.094, 21.975], [5.971, 10.364, 19.572], [7.66, 6.076, 20.427], [3.082, 1.162, 17.719], [9.433, 4.246, 19.116], [7.693, 0.436, 22.46], [0.691, 5.688, 22.457], [7.84, 0.437, 20.23], [4.274, 1.82, 15.248], [7.692, 1.809, 23.929], [0.693, 0.438, 22.46], [7.514, 5.592, 15.711], [7.694, 5.685, 22.458], [9.445, 7.093, 21.975], [5.942, 8.351, 23.557], [2.443, 9.822, 22.17], [3.856, 8.91, 16.748], [2.7, 3.959, 14.585], [6.148, 1.385, 13.682], [0.541, 0.247, 20.414], [6.475, 5.075, 13.687], [4.182, 8.602, 12.512], [9.646, 4.96, 16.131], [1.406, 9.218, 15.904], [0.845, 8.222, 13.706], [5.733, 9.142, 14.616], [6.55, 3.036, 16.689], [10.42, 7.028, 15.566], [10.361, 4.174, 14.118], [0.568, 1.289, 16.437], [4.199, 0.517, 20.348], [7.548, 8.295, 16.54], [1.077, 0.731, 12.274]]}, "structure_after_r2SCAN": {"cell_angstrom": [10.5, 10.5, 29.0], "elements": "Si O Si O O O O O O Si O O O O Si Si O Si O Si O O O O Si O Si Si O O Si O O Si Si Si O O O Si O Si O O O Si Si Si Si O O O O O O O O O O O Si Si O O Si O O Si O O O O Hf O O O O O O O O O O O Hf Hf Hf O Hf O O O O O Hf Hf O O Hf O Hf O O O Hf O O O O Hf Hf O O Hf O O O O Hf Hf O O Hf Hf O O Hf O O Hf O O O Hf Hf O O O Hf O Hf O Hf O Ba Ba Ba O Lu O Lu O Ba O O O O Ba O Ba O", "tags": "11101010110010101110000110000110000010011010110111100110111000100001110011112122211211121222111221212222121122212221211121121112211112211221222211111111111111111", "positions_angstrom": [[5.686, 8.466, 13.134], [1.916, 2.131, 10.26], [3.58, 8.726, 10.991], [9.895, 1.526, 5.941], [5.469, 3.59, 12.38], [2.95, 8.216, 5.219], [6.591, 9.526, 12.156], [3.954, 6.67, 8.644], [10.222, 0.968, 9.938], [10.048, 1.044, 11.559], [7.539, 0.433, 5.172], [5.524, 9.154, 5.144], [2.232, 7.742, 10.95], [8.316, 4.594, 7.584], [7.901, 9.339, 11.238], [4.426, 3.384, 8.467], [8.761, 2.64, 16.725], [7.025, 5.307, 8.415], [2.958, 4.478, 11.96], [0.412, 2.685, 6.484], [1.203, 8.597, 7.13], [1.874, 0.763, 8.108], [1.94, 2.366, 6.067], [6.373, 6.861, 8.149], [8.678, 6.177, 11.089], [10.326, 4.081, 5.919], [7.068, 9.426, 5.614], [8.041, 10.284, 8.214], [0.317, 2.795, 8.113], [6.305, 7.019, 12.983], [2.414, 1.106, 11.421], [9.375, 7.399, 7.164], [2.1, 6.208, 6.713], [9.219, 7.242, 5.547], [4.06, 9.236, 5.873], [2.875, 1.327, 6.918], [9.485, 2.484, 12.008], [3.12, 4.274, 8.138], [8.546, 5.795, 5.222], [9.053, 3.688, 13.085], [9.088, 10.261, 11.946], [1.636, 7.568, 5.94], [8.318, 7.772, 11.229], [5.764, 4.244, 8.113], [7.81, 5.56, 9.851], [4.08, 3.442, 11.601], [8.265, 1.59, 6.049], [5.022, 7.813, 8.467], [0.956, 7.032, 10.224], [4.482, 3.072, 10.036], [7.656, 9.951, 9.744], [0.289, 7.352, 5.014], [3.415, 0.221, 5.874], [10.345, 6.307, 11.159], [4.828, 8.532, 9.936], [9.588, 9.929, 7.878], [8.472, 5.111, 12.301], [3.55, 1.9, 12.215], [7.73, 3.248, 13.826], [7.849, 1.303, 7.628], [10.303, 8.498, 7.928], [2.657, 5.803, 8.188], [1.428, 5.925, 9.193], [7.112, 9.356, 7.246], [8.732, 4.411, 6.04], [4.313, 8.902, 7.424], [8.168, 8.371, 5.012], [0.926, 1.664, 9.079], [2.974, 10.218, 10.81], [0.094, 8.183, 9.471], [4.19, 2.051, 7.564], [7.878, 3.098, 5.548], [4.506, 1.63, 16.986], [-0.218, 7.83, 19.59], [5.435, 10.272, 17.501], [6.884, 8.395, 19.259], [0.355, 4.01, 23.871], [4.146, 8.147, 19.627], [3.856, 4.01, 23.871], [0.356, 9.259, 23.871], [9.108, 1.601, 21.862], [3.979, 3.628, 17.551], [0.835, 4.052, 16.879], [7.356, 9.258, 23.87], [5.645, 6.733, 19.566], [5.536, 4.836, 16.665], [7.51, 2.834, 18.192], [3.857, 9.259, 23.871], [2.15, 7.596, 19.738], [5.607, 9.576, 22.051], [5.605, 1.603, 21.862], [9.107, 9.576, 22.05], [1.868, 9.295, 18.831], [5.326, 6.669, 17.533], [0.19, 7.85, 17.226], [2.105, 8.108, 23.442], [3.853, 6.819, 23.809], [6.246, 4.405, 18.641], [9.107, 2.859, 23.444], [0.549, 5.342, 20.162], [3.857, 5.444, 22.341], [7.358, 4.009, 23.872], [7.359, 6.817, 23.812], [3.858, 1.569, 23.818], [9.185, 6.01, 19.653], [2.106, 4.328, 22.053], [9.379, 9.497, 17.664], [2.559, 2.924, 19.594], [9.107, 4.323, 22.049], [5.607, 2.858, 23.445], [9.107, 8.108, 23.442], [4.057, 5.412, 20.134], [0.356, 6.817, 23.815], [3.858, 0.197, 22.346], [2.101, 6.854, 21.858], [1.82, 6.854, 17.932], [0.357, 1.568, 23.817], [4.616, 5.06, 14.929], [0.78, 3.728, 18.786], [1.992, 0.788, 19.494], [2.108, 1.606, 21.863], [9.1, 6.48, 17.72], [9.148, 9.538, 19.656], [2.106, 2.86, 23.446], [5.703, 1.876, 18.99], [0.374, 1.841, 18.677], [4.452, 3.504, 19.5], [5.608, 4.326, 22.053], [5.607, 6.852, 21.859], [5.642, 10.141, 19.483], [7.337, 5.83, 20.306], [2.74, 0.93, 17.607], [9.122, 4.065, 18.882], [7.358, 0.194, 22.344], [0.356, 5.446, 22.342], [7.513, 0.226, 20.116], [3.945, 1.649, 15.148], [7.356, 1.567, 23.813], [0.358, 0.196, 22.345], [7.25, 5.386, 15.697], [7.359, 5.443, 22.342], [9.11, 6.851, 21.86], [5.606, 8.109, 23.441], [2.108, 9.58, 22.054], [3.556, 8.679, 16.696], [2.473, 3.808, 14.544], [5.986, 1.374, 13.75], [0.21, 0.012, 20.297], [6.354, 5.04, 13.672], [4.153, 8.55, 12.484], [9.394, 4.772, 16.128], [1.109, 9.021, 15.831], [0.644, 7.957, 13.689], [5.66, 9.117, 14.585], [6.219, 2.801, 16.536], [10.169, 6.817, 15.503], [10.234, 4.082, 14.084], [0.295, 1.083, 16.349], [3.87, 0.3, 20.231], [7.255, 8.107, 16.51], [1.018, 0.753, 12.265]]}, "run_times": ["melt and quench of 2 cells with the learned potential PET-MAD, 64 runs (161 atoms): 1,954 to 5,116 s each on 4 vCPUs (AMD EPYC, Intel Xeon).", "r²SCAN relaxation, 128 runs (161 atoms): 110 to 1,022 s each on 16 vCPUs (AMD EPYC, Intel Xeon).", "HSE06 single point, 4 runs (161 atoms): 421 to 685 s each on 16 vCPUs (AMD EPYC, Intel Xeon)."]}